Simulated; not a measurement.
{"formula": "Pb3(IO3)2Cl4", "space_group": "C2/c", "property": "band gap", "method": {"name": "HSE06, without phonons or spin–orbit coupling, but for the values that name the coupling", "program": "dft", "known_error": "In our tests on ten halides of Tl or Pb, HSE06 without spin–orbit coupling missed the measured gap by 0.3 eV on average, either way."}, "notes": ["HSE06's band edges were sought on its k-mesh, at points where the ground state's bands lie at or near their edges, and where its own levels pointed to a narrower gap. So a place that symmetry doesn't fix is usually taken from those bands, and is only rough.", "The change that spin–orbit coupling makes to the gap is from HSE06 made self-consistent with it.", "HSE06's band edges weren't searched for again with the coupling, so its gap with that may really be narrower.", "In our tests on five halides of Tl or Pb, HSE06's gap with the coupling was 0.4 to 1.0 eV narrower than the measured one.", "Coordinates of k are in the reciprocal axes of the conventional cell."], "caution": "The crystal's structure or ground state is in some doubt; see the notes after the results.", "structure": {"cell": {"a": 15.474, "b": 7.454, "c": 12.037, "beta": 118.14}, "sites": [["Pb", "4e", 0, 0.174, 0.25], ["Pb", "8f", 0.1972, 0.1423, 0.6765], ["I", "8f", 0.0529, 0.2827, 0.9722], ["Cl", "8f", 0.1227, 0.4551, 0.7681], ["Cl", "8f", 0.2055, 0.0469, 0.3931], ["O", "8f", 0.0054, 0.0856, 0.6223], ["O", "8f", 0.0393, 0.3166, 0.4765], ["O", "8f", 0.1494, 0.1827, 0.1147]], "relaxed_in": "r²SCAN", "starting_structure": "a calculated one from the Materials Project"}, "values": {"band_gap_eV": 4.39, "gap_type": "indirect", "valence_top_at": "near k = (1, 0.23, 0)", "conduction_bottom_at": "zone-boundary point k = (1, 0, 0)", "least_direct_gap_eV": 4.42, "least_direct_gap_at": "zone-boundary point k = (1, 0, 0)", "band_gap_with_spin_orbit_eV": 4.04, "least_direct_gap_with_spin_orbit_eV": 4.08}, "ground_state": {"method": "r²SCAN", "program": "dft", "energy_above_hull_meV_per_atom": 0, "band_gap_eV": 3.69, "band_gap_with_spin_orbit_eV": 3.38, "magnetic_order": "none"}, "notes_on_the_results": {"notes": ["At their nearest, the two edges' k-points lie 0.19 Å⁻¹ apart.", "The remaining notes are on the crystal's structure and ground state.", "The ground state's band edges weren't searched for again with spin–orbit coupling, so its gap with that may be too wide."]}, "run_times": {"this_property": ["HSE06 single point with band energies, 2 runs (30 atoms, 12 k-points): 36 s (bands at 2 k-points) and 52 s (bands at 9 k-points) on 16 vCPUs (AMD EPYC).", "HSE06+SOC single point with band energies (30 atoms, 12 k-points, bands at 2 k-points): 4.0 min on 32 vCPUs (AMD EPYC).", "Together these used 2.5 vCPU-hours."]}}